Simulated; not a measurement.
{"formula": "CaMnP2O7", "space_group": "P2_1/c", "property": "electric field gradients and quadrupole couplings", "method": {"name": "r²SCAN+U (U = 1.7 eV on Mn)", "program": "dft", "known_error": "In our tests on 74 crystals, none a known magnet or with a U, 83 quadrupole couplings lay typically 10% from the measured ones, but small ones can be far off, and in four salts with nearly degenerate d orbitals Fe's Mössbauer splittings were mostly 1.6 to 3 times too large."}, "notes": ["The gradients are for atoms at rest. Vzz is the tensor's principal value of largest size. A coupling is the size of eQVzz/h, for the isotope's tabulated quadrupole moment Q (Stone, IAEA, INDC(NDS)-0833, 2021). A site's number counts its element's sites in the structure's order.", "The gradients are those of the magnetic state, whose order, uneven filling of the orbitals or slight distortion can give a site a gradient or an asymmetry that the structure's symmetry forbids. Where it makes a site's atoms differ, the largest is given. An NQR line leaves out the hyperfine field of that order, which would split it.", "The remaining notes are on the crystal's structure and ground state.", "In our tests on oxides of divalent Mn or Ni, the gap in r²SCAN with a U was mostly too narrow, by up to 1.8 eV.", "r²SCAN+U can choose the wrong magnetic order, or give one to a crystal that really has none."], "caution": "The crystal's structure or ground state is in some doubt; see the notes after the results.", "values": {"sites": {"Ca": {"Vzz_1e21_V_per_m2": 4.06, "asymmetry": 0.14, "isotope": "43Ca", "quadrupole_coupling_size_MHz": 4.0, "highest_NQR_line_MHz": 0.856}, "Mn": {"Vzz_1e21_V_per_m2": -2.25, "asymmetry": 0.8, "Vzz_axis": "at 24° to its shortest bond (to O)", "isotope": "55Mn", "quadrupole_coupling_size_MHz": 17.9, "highest_NQR_line_MHz": 4.91}, "P1": {"Vzz_1e21_V_per_m2": 6.55, "asymmetry": 0.09}, "P2": {"Vzz_1e21_V_per_m2": 6.43, "asymmetry": 0.14}, "O1": {"Vzz_1e21_V_per_m2": 9.31, "asymmetry": 0.19, "isotope": "17O", "quadrupole_coupling_size_MHz": 5.76, "highest_NQR_line_MHz": 1.72}, "O2": {"Vzz_1e21_V_per_m2": 9.21, "asymmetry": 0.42, "isotope": "17O", "quadrupole_coupling_size_MHz": 5.7, "highest_NQR_line_MHz": 1.66}, "O3": {"Vzz_1e21_V_per_m2": 9.38, "asymmetry": 0.24, "isotope": "17O", "quadrupole_coupling_size_MHz": 5.81, "highest_NQR_line_MHz": 1.72}, "O4": {"Vzz_1e21_V_per_m2": 14.9, "asymmetry": 0.2, "isotope": "17O", "quadrupole_coupling_size_MHz": 9.23, "highest_NQR_line_MHz": 2.75}, "O5": {"Vzz_1e21_V_per_m2": 9.28, "asymmetry": 0.34, "isotope": "17O", "quadrupole_coupling_size_MHz": 5.74, "highest_NQR_line_MHz": 1.69}, "O6": {"Vzz_1e21_V_per_m2": 8.86, "asymmetry": 0.4, "isotope": "17O", "quadrupole_coupling_size_MHz": 5.48, "highest_NQR_line_MHz": 1.6}, "O7": {"Vzz_1e21_V_per_m2": 9.34, "asymmetry": 0.5, "isotope": "17O", "quadrupole_coupling_size_MHz": 5.78, "highest_NQR_line_MHz": 1.66}}}, "structure": {"cell": {"a": 7.376, "b": 8.848, "c": 9.165, "beta": 116.4}, "sites": [["Ca", "4e", 0.2397, 0.0552, 0.3835], ["Mn", "4e", 0.2615, 0.0608, 0.8776], ["P", "4e", 0.0326, 0.7503, 0.9693], ["P", "4e", 0.4616, 0.7378, 0.2718], ["O", "4e", 0.0125, 0.1078, 0.6349], ["O", "4e", 0.0487, 0.6083, 0.3818], ["O", "4e", 0.11, 0.2328, 0.9531], ["O", "4e", 0.25, 0.7108, 0.1148], ["O", "4e", 0.3853, 0.2443, 0.2967], ["O", "4e", 0.4567, 0.6178, 0.8596], ["O", "4e", 0.4839, 0.5974, 0.3758]], "relaxed_in": "r²SCAN+U (U = 1.7 eV on Mn)", "starting_structure": "a calculated one from the Materials Project"}, "ground_state": {"method": "r²SCAN+U", "program": "dft", "energy_above_hull_meV_per_atom": 18, "magnetic_order": "antiferromagnetic"}, "notes_on_the_results": {"notes": ["By Löwdin's projections, Mn's d orbitals hold 5.19 electrons, and dxy + dx²−y² − (dxz + dyz)/2 − dz² is −0.01, with z along the axis of Vzz. These counts move charge from anions to cations, so they compare only between sites with like neighbours, and to about 0.03 electron. A positive imbalance makes Vzz more positive, but uneven p orbitals, which aren't counted, often outweigh it.", "The remaining notes are on the crystal's structure and ground state.", "The crystal lies 18 meV per atom above another structure of this formula, a measured one (COD 4030862) in space group P-1."]}, "run_times": {"this_property": ["r²SCAN+U single point with electric field gradients (44 atoms, 72 k-points, spin-polarised): 46 s on 16 vCPUs (AMD EPYC).", "r²SCAN+U single point (44 atoms, 72 k-points, spin-polarised): 58 s on 16 vCPUs (AMD EPYC).", "Together these used 28 vCPU-minutes."]}}